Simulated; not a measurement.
{"formula": "HfZrSi2O8", "space_group": "I-4m2", "property": "Raman spectrum", "method": {"name": "harmonic modes at Γ, from force constants, Born charges and Raman tensors by perturbation theory in r²SCAN, with Placzek's formula for a powder's areas at 532 nm and 300 K, off resonance", "program": "The DFT code, with our own scripts for the modes, their symmetries and their areas", "known_error": "In our tests on 40 insulators, half of 110 measured Raman lines were met within 1.4%, and nine in ten within 7%; the line of largest area was the one that is measured strongest in 8 of 10 crystals (whose spectra we took from memory), and no efficiency was set against a measured one."}, "notes": ["Strongest means of largest area. Widths aren't calculated, and a narrow line may stand taller.", "Only a few kinds of bond are examined in naming a mode's motion, so it may also stretch others.", "Stability away from Γ wasn't calculated.", "The values leave out spin–orbit coupling.", "The remaining notes are on the crystal's structure and ground state.", "The gap in r²SCAN is typically 20 to 30% too narrow, by our tests."], "values": {"lines_allowed_by_symmetry": 22, "strongest_line_cm-1": 1018, "strongest_line_percent_of_area": 33, "strongest_line_efficiency_1e-9_per_cm_per_sr": 80, "total_efficiency_1e-9_per_cm_per_sr": 240, "lines": [{"frequency_cm-1": 179, "symmetry": "B2", "area_percent_of_strongest": 11, "kinetic_energy_and_motion": "Hf 50%, Zr 42%"}, {"frequency_cm-1": 185, "symmetry": "E", "area_percent_of_strongest": "<1", "kinetic_energy_and_motion": "Hf 42%, Zr 26%, O 16%"}, {"frequency_cm-1": 209, "symmetry": "E", "area_percent_of_strongest": 32, "kinetic_energy_and_motion": "O 90%; turns SiO₄ groups"}, {"frequency_cm-1": 262, "symmetry": "E", "area_percent_of_strongest": 3, "kinetic_energy_and_motion": "O 48%, Zr 32%"}, {"frequency_cm-1": 267, "symmetry": "B1", "area_percent_of_strongest": "<1", "kinetic_energy_and_motion": "O 100%; bends SiO₄ groups"}, {"frequency_cm-1": 313, "symmetry": "B2", "area_percent_of_strongest": "<1", "kinetic_energy_and_motion": "O 56%, Zr 32%; stretches Zr–O and Hf–O"}, {"frequency_cm-1": 347, "symmetry": "E", "area_percent_of_strongest": 65, "kinetic_energy_and_motion": "O 58%, Si 22%, Zr 16%"}, {"frequency_cm-1": 376, "symmetry": "E", "area_percent_of_strongest": 1, "kinetic_energy_and_motion": "O 100%; turns SiO₄ groups"}, {"frequency_cm-1": 392, "symmetry": "B2", "area_percent_of_strongest": 2, "kinetic_energy_and_motion": "O 67%, Si 31%; shifts SiO₄ groups"}, {"frequency_cm-1": 410, "symmetry": "B1", "area_percent_of_strongest": "<1", "kinetic_energy_and_motion": "O 100%; bends SiO₄ groups"}, {"frequency_cm-1": 429, "symmetry": "E", "area_percent_of_strongest": "<1", "kinetic_energy_and_motion": "O 58%, Si 40%; bends SiO₄ groups"}, {"frequency_cm-1": 439, "symmetry": "A1", "area_percent_of_strongest": 64, "kinetic_energy_and_motion": "O 100%; bends SiO₄ groups"}, {"frequency_cm-1": 544, "symmetry": "E", "area_percent_of_strongest": "<1", "kinetic_energy_and_motion": "O 73%, Si 25%; bends SiO₄ groups"}, {"frequency_cm-1": 566, "symmetry": "A1", "area_percent_of_strongest": 2, "kinetic_energy_and_motion": "O 100%; bends SiO₄ groups"}, {"frequency_cm-1": 599, "symmetry": "B2", "area_percent_of_strongest": "<1", "kinetic_energy_and_motion": "O 53%, Si 42%; bends SiO₄ groups"}, {"frequency_cm-1": 636, "symmetry": "B2", "area_percent_of_strongest": "<1", "kinetic_energy_and_motion": "O 67%, Si 32%; bends SiO₄ groups"}, {"frequency_cm-1": 872, "symmetry": "E", "area_percent_of_strongest": "<1", "kinetic_energy_and_motion": "O 62%, Si 38%; stretches Si–O antisymmetrically"}, {"frequency_cm-1": 929, "symmetry": "E", "area_percent_of_strongest": "<1", "kinetic_energy_and_motion": "O 66%, Si 34%; stretches Si–O antisymmetrically"}, {"frequency_cm-1": 945, "symmetry": "A1", "area_percent_of_strongest": 2, "kinetic_energy_and_motion": "O 100%; stretches Si–O symmetrically"}, {"frequency_cm-1": 975, "symmetry": "A1", "area_percent_of_strongest": 16, "kinetic_energy_and_motion": "O 100%; stretches Si–O symmetrically"}, {"frequency_cm-1": 983, "symmetry": "B2", "area_percent_of_strongest": "<1", "kinetic_energy_and_motion": "O 58%, Si 41%; stretches Si–O antisymmetrically"}, {"frequency_cm-1": 1018, "symmetry": "B2", "area_percent_of_strongest": 100, "kinetic_energy_and_motion": "O 65%, Si 35%; stretches Si–O antisymmetrically"}], "optical_modes_by_where_symmetry_allows_them": {"Raman": "4A1 + 2B1", "Raman and infrared": "7B2 + 9E", "neither Raman nor infrared": "2A2"}, "mean_electronic_permittivity": 3.79}, "structure": {"cell": {"a": 6.603, "c": 5.98}, "sites": [["Hf", "2a", 0, 0, 0], ["Zr", "2c", 0, 0.5, 0.25], ["Si", "2b", 0, 0, 0.5], ["Si", "2d", 0, 0.5, 0.75], ["O", "8i", 0.1836, 0, 0.6804], ["O", "8i", 0.315, 0, 0.0712]], "relaxed_in": "r²SCAN", "starting_structure": "a calculated one from the Alexandria database"}, "ground_state": {"method": "r²SCAN", "program": "dft", "energy_above_hull_meV_per_atom": 0, "magnetic_order": "none"}, "notes_on_the_results": {"notes": ["In the vibration at 1018 cm⁻¹, with the largest move of an atom taken as 0.1 Å, the first-order changes of length include −0.16 to +0.16 Å for Si–O (1.62 Å long), −0.08 to +0.08 Å for Hf–O (2.12 to 2.26 Å long, and changing most at 2.12) and −0.08 to +0.08 Å for Zr–O (2.13 to 2.28 Å long, and changing most at 2.13).", "For the three strongest lines, the sites with at least 15% of the kinetic energy are: O1 (35%), O2 (30%), Si1 (19%) and Si2 (16%) in the B2 line at 1018 cm⁻¹; O1 (34%), O2 (24%) and Zr (16%) in the E line at 347 cm⁻¹; O2 (51%) and O1 (49%) in the A1 line at 439 cm⁻¹. An element's sites are numbered in the structure's order.", "Polar modes are given at their transverse frequencies, with only the Raman area that is scattered within about 15 cm⁻¹ of those. Their longitudinal and oblique waves scatter at other frequencies, up to 1105 cm⁻¹, and are left out of the lines, the total and the shares."]}, "run_times": {"this_property": ["r²SCAN DFPT Γ-point phonons, permittivity and Born charges with their ground state (12 atoms, 4×4×4 k-mesh, further k-points of its own for the field's response): 17 s on 16 vCPUs (AMD EPYC).", "r²SCAN DFPT Raman tensors and χ⁽²⁾ with their ground state (12 atoms, 3×3×3 k-mesh, 4×4×4 k-mesh for the density and further k-points of its own for the field's response): 24 s on 16 vCPUs (AMD EPYC).", "Together these used 11 vCPU-minutes."]}}